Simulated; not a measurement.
{"defect": "interstitial O", "place": "1.1 Å into the 4H-SiC from interface 2, 4H-SiC(11-20) under SiO₂", "stack": "SiO₂ on 4H-SiC(11-20)", "series": ["interstitial O in a stack of SiO₂ on 4H-SiC(11-20), by its depth at interface 2, 4H-SiC(11-20) under SiO₂"], "model": "The clean cell has 247 atoms and is 10.7 × 10.1 Å in the plane. It repeats 15 Å of 4H-SiC and 11 Å of amorphous SiO₂, with no vacuum. In the plane the 4H-SiC has r²SCAN's lattice constant (a = 3.078 Å). The film is one small, fully bonded network of about 2.2 g/cm³, which stands in for the glass. Interface 1 has seven Si–O, four C–Si and three C–O bonds to the film. Interface 2 has seven Si–O, five C–Si and two C–O bonds to the film. The cell is one of 48 networks that were annealed by switching bonds under a model of springs, with four H atoms on chosen sorts of site. The learned potential PET-MAD relaxed the lowest, and r²SCAN chose among eight for a low energy, a clean gap, a small field in the channel and a usual density. The cell was aged until 47 anneals and pushes with PET-MAD proposed nothing that r²SCAN put 0.01 eV lower. r²SCAN then relaxed its atoms and its period. A real interface has many local structures, and this is only one.", "method": "Plane-wave PAW DFT in our DFT code, with waves that fade out about a cutoff of 510 eV and end at 561, the one k-point (¼, ¼, ¼) and 0.01 eV of Gaussian smearing. The meta-GGA r²SCAN and the screened hybrid HSE06 each relaxed all the atoms, at a fixed lattice. The learned potential PET-MAD, which knows no charge, relaxed 76 starts near this site and proposed 30 forms. Rough neutral single points, and then the relaxed states' orbitals, suggested which charges could be stable with the Fermi level between about -1.6 and 4.7 eV on HSE06's scale below. No charge past ±4 was tried, nor past ±2 in a cell that differs from the clean one only by an O atom or an added H. r²SCAN relaxed the likeliest forms, and some that were built by rule, with the charge +1, 0, −1 or −2. In each charge that it held, it also relaxed any new form among the lowest two that another learned potential found from those forms and 32 or more distortions. That search had two rounds, whose starts and forms are counted together, repeats included. The second had more and other distortions, and handed up to twice as many forms to r²SCAN. HSE06 relaxed the lowest of them and further starts, with the charge +1, 0, −1 or −2. Each charge's lowest state was then solved again, in every functional, with a free spin and a search for lower electronic states. A charge counts only if it stays at the defect. Its periodic images are removed by this study's own solution of Komsa and Pasquarello's model, with a Gaussian charge and a fitted dipole between layers of calculated permittivity, lined up at the far atoms. As a check, HSE06 relaxed each state again in a cell of twice the area, without that search. A layer's band edges are calculated apart, in the same functional on a k-mesh, and lined up by the potential at its inner atoms. They are the bulk material's, and lack a thin layer's confinement, though a monolayer's are those of the lone sheet. A crystal's have r²SCAN's shift from spin–orbit coupling, which nothing else has, and a glass's lie in the tails of its bands. No energy has vibrations or temperature.", "known_errors": "Against 10 measured levels of dangling bonds at Si and SiC under SiO₂, HSE06 was 0.58 eV off on average (28% of the gap). That failed our check, as it did no better between like cases than predicting no change. On Si its +1/0 levels were on average 0.31 eV too low (28%), and its 0/−1 levels 0.13 eV too high (12%). On SiC those of a C adatom over a second-layer C, which may not be the measured centre, were 2.01 eV too high (62%). On the hollow site, which was tried afterwards, its +1/0 level was 0.43 eV too low (13%), and its 0/−1 level 0.92 eV too high (28%). Against 46 measured levels of main-group defects in bulk crystals, placed in the middle of such stacks' channels, HSE06 gave a value for 43, and was 0.13 eV off on average (7% of the gap). That missed our marks, but beat predicting no change between like cases. Against 24 measured levels of transition metals placed likewise, HSE06 was 0.18 eV off on average (13% of the gap). That passed our check. Against 9 measured levels in insulators, which are less surely assigned, HSE06 gave a value for 7, and was 0.54 eV off on average (8% of the insulator's calculated gap), mostly too low. That missed our marks, but beat predicting no change between like cases. Against 36 measured valence offsets at insulators, HSE06 was 0.73 eV off on average (36% of their size), mostly too low. That missed our marks, but beat predicting no change between like cases. HSE06's isotropic hyperfine couplings were a median of 22% from 9 measured ones. That missed our marks, but beat predicting no change between like cases. A 4×4 k-mesh moved r²SCAN's formation energies of seven defects by up to 0.03 eV (about 1%) in a stack on Si that is 12 Å wide, and a Si vacancy's by 0.18 eV (about 5%) in one of 11 Å. The search for forms had one round unless the method says two, and it can miss a lower one, above all in a glass. After one round, a harder search put some charge over 0.1 eV lower in r²SCAN in 18 of 70 random defects, by 0.55 eV on average (19% of those formation energies) and up to 1.3. After two, a third round did so in 8 of 50 others, by 0.47 eV on average (23% of those formation energies) and up to 1.0. A state with fewer than two unpaired electrons had our DFT code's light search for lower electronic states, and its standard one lowered none of 180 such states. In 139 defects, VASP's r²SCAN levels on the same structures differed by 0.02 eV on average (0.8% of the first layer's HSE06 gap).", "notes": ["In HSE06's charge −1 and −2 the defect's rebonding has left C30 short of a bond, about 5 Å away and 2.5 Å into the 4H-SiC from interface 2, 4H-SiC(11-20) under SiO₂. In charge −1 an unpaired electron is centred there. A carrier on such an atom counts as staying at the defect, but the place given and the model of the images don't follow it there. ", "In HSE06's charge 0 the added atom has displaced one of the stack's own, which leaves O239 as the interstitial. ", "A cell of twice the area moves HSE06's energy of charge −2 by +0.22 eV, so the values aren't converged to better than that.", "The defect may have further levels in its own layer's wider gap, since a charge whose orbital lies in the bands of 4H-SiC can't be kept on it here.", "In charge −1 it lies 1.6 Å into the amorphous SiO₂ from interface 2, 4H-SiC(11-20) under SiO₂.", "In charge −2 it lies 1.6 Å into the amorphous SiO₂ from interface 2, 4H-SiC(11-20) under SiO₂."], "conventions": "Edges, levels and orbitals count from each functional's own valence edge of 4H-SiC, where that layer comes nearest to the defect. A formation energy has the Fermi level there, and exchanges atoms with O₂ molecules. Atoms keep their numbers in the clean stack. The near atoms' places count from the defect's centre, with z across the layers. Each is at its periodic image nearest that, so a bond may cross the cell's edge. An IAO charge is an atom's charge in our DFT code's intrinsic atomic orbitals. A distortion includes any shift of whole layers against each other, which so small a cell can exaggerate.", "band_edges_eV": {"HSE06": {"4H-SiC": {"valence": 0.0, "conduction": 3.13}, "amorphous SiO₂": {"valence": -2.13, "conduction": 5.34}}, "HISS": {"4H-SiC": {"valence": 0.0, "conduction": 3.67}, "amorphous SiO₂": {"valence": -2.45, "conduction": 6.09}}, "TASK": {"4H-SiC": {"valence": 0.0, "conduction": 2.96}, "amorphous SiO₂": {"valence": -1.95, "conduction": 6.55}}, "r²SCAN": {"4H-SiC": {"valence": 0.0, "conduction": 2.6}, "amorphous SiO₂": {"valence": -1.71, "conduction": 4.65}}, "G₀W₀ from HSE06, in the bulk crystal, on HSE06's scale, with no like correction to the defect's levels": {"known_error": "G₀W₀'s edges aren't shown to be better than the hybrids'. It has no vertex terms or vibrations, its gap of Si is 1.41 eV, or 26% over the 1.12 measured at room temperature, and a start from r²SCAN made seven crystals' gaps 6 to 15% narrower.", "4H-SiC": {"valence": -0.68, "conduction": 3.01}}}, "lowest held charges as the Fermi level rises through the gap of 4H-SiC": {"HSE06": ["0", "−1", "−2"], "HISS": ["0", "−1", "−2"], "TASK": ["0", "−1", "−2"], "r²SCAN": ["0", "−1", "−2"]}, "charge_transition_levels": [{"charges": "0/−1", "eV": {"HSE06": 1.73, "HISS": 1.89, "TASK": 1.05, "r²SCAN": 1.06}, "against 4H-SiC": {"in the gap": ["HSE06", "HISS", "TASK", "r²SCAN"]}, "in_HSE06": {"both_charges_can_be_the_lowest": true, "mass_weighted_distortion_angstrom_root_u": 12.6, "note": "The two charges differ in their bonds, so the distortion and any relaxation energy include that rebonding, which may have a barrier.", "from the edges of 4H-SiC, eV": {"over_valence": 1.73, "under_conduction": 1.4}, "from the edges of amorphous SiO₂, eV": {"over_valence": 3.86, "under_conduction": 3.61}, "at the fixed atoms of charge −1": {"vertical_level_eV": 0.28, "relaxation_energy_eV": 1.45}, "eV in a cell of twice the area": 1.86}}, {"charges": "−1/−2", "eV": {"HSE06": 2.25, "HISS": 2.73, "TASK": 1.86, "r²SCAN": 1.87}, "against 4H-SiC": {"in the gap": ["HSE06", "HISS", "TASK", "r²SCAN"]}, "in_HSE06": {"both_charges_can_be_the_lowest": true, "mass_weighted_distortion_angstrom_root_u": 1.6, "from the edges of 4H-SiC, eV": {"over_valence": 2.25, "under_conduction": 0.88}, "from the edges of amorphous SiO₂, eV": {"over_valence": 4.38, "under_conduction": 3.09}, "at the fixed atoms of charge −1": {"vertical_level_eV": 2.77}, "eV in a cell of twice the area": 2.36}}], "U = E(q+1) + E(q−1) − 2E(q), in eV, by q": {"−1": {"HSE06": 0.52, "HISS": 0.84, "TASK": 0.81, "r²SCAN": 0.81}}, "charge_states": [{"charge": "0", "formation_energy_eV": {"HSE06": 0.57, "HISS": 0.42, "r²SCAN": 0.49}, "in_HSE06": {"net_spin_moment_mu_B": 0, "atoms": [{"atom": "O248", "bonds_angstrom": {"Si11": 1.617, "Si180": 1.709}, "bond_angles_degrees": [108.1], "iao_charge": -0.89}, {"atom": "Si11", "bonds_angstrom": {"O248": 1.617, "O239": 1.634, "C12": 1.829, "C2": 1.877}, "bond_angles_degrees": [87.5, 102.1, 104.8, 105.0, 117.6, 131.5], "iao_charge": 1.48, "iao_charge_in_the_clean_stack": 1.31}, {"atom": "C30", "bonds_angstrom": {"O239": 1.422, "Si23": 1.864, "Si29": 1.866, "Si43": 1.89}, "bond_angles_degrees": [88.9, 100.8, 111.3, 114.7, 116.8, 121.9], "iao_charge": -0.62, "iao_charge_in_the_clean_stack": -1.08}], "new_bonds_angstrom": {"Si11–O248": 1.62, "C30–O239": 1.42, "Si180–O248": 1.71}, "broken_bonds_angstrom": {"Si11–C30": 2.83}, "largest_move_of_a_host_atom_angstrom": {"within 5 Å": 1.49, "beyond": 0.1}, "included_correction_for_periodic_images_eV": 0.0, "near_atoms_angstrom": {"O248": [0.0, 0.0, 0.0], "Si11": [0.98, 0.12, 1.28], "Si180": [-1.59, -0.22, 0.57], "O239": [-0.2, -0.58, 2.16], "O200": [-1.91, -1.52, -0.4], "O226": [-2.07, 1.37, 0.54], "O193": [0.42, -2.38, -0.93], "C12": [0.94, 1.88, 1.75], "O234": [0.6, 2.42, -1.14], "O232": [-1.49, 1.0, -2.3], "Si166": [-0.96, -2.83, -0.2], "Si175": [0.74, 3.07, 0.32], "C2": [2.49, -0.88, 1.78], "Si188": [-0.61, 2.35, -2.23], "H163": [3.24, -0.59, 1.04], "C10": [-2.82, -0.85, 1.94], "Si186": [1.92, -2.96, -0.86], "C30": [-0.34, -1.0, 3.51], "Si23": [-2.06, -0.28, 3.52], "Si29": [-0.21, -2.85, 3.33], "Si43": [0.71, -0.27, 4.9]}}, "change of HSE06's formation energy in a cell of twice the area, eV": -0.01, "higher_forms_without_the_electronic_search": {"HSE06": [{"eV_higher": 0.13, "net_spin_moment_mu_B": 0, "new_bonds_angstrom": {"C10–O239": 1.41, "Si11–O248": 1.63, "Si13–O239": 2.12, "Si180–O232": 2.0, "Si180–O248": 1.63}, "broken_bonds_angstrom": {"C10–Si180": 2.87, "Si11–O239": 3.42}}], "r²SCAN": [{"eV_higher": 0.5, "net_spin_moment_mu_B": 0, "new_bonds_angstrom": {"Si11–O248": 1.61, "C30–O239": 1.59, "Si186–O248": 1.79}, "broken_bonds_angstrom": {"Si11–C30": 2.87}}, {"eV_higher": 1.16, "net_spin_moment_mu_B": 0, "new_bonds_angstrom": {"Si186–O248": 1.66, "O193–O248": 1.49}}, {"eV_higher": 1.69, "net_spin_moment_mu_B": 0, "new_bonds_angstrom": {"Si188–O248": 1.65, "O234–O248": 1.48}, "broken_bonds_angstrom": {"Si188–O234": 2.44}}, {"eV_higher": 2.11, "net_spin_moment_mu_B": 0, "new_bonds_angstrom": {"Si188–O248": 1.65, "O234–O248": 1.47}, "broken_bonds_angstrom": {"Si188–O234": 2.39}}]}}, {"charge": "−1", "formation_energy_eV": {"HSE06": 2.3, "HISS": 2.31, "r²SCAN": 1.55}, "in_HSE06": {"net_spin_moment_mu_B": 1, "atoms": [{"atom": "O248", "bonds_angstrom": {"Si11": 1.619, "Si186": 1.737}, "bond_angles_degrees": [119.3], "iao_charge": -0.91}, {"atom": "C30", "bonds_angstrom": {"Si43": 1.823, "Si23": 1.834, "Si29": 1.837}, "bond_angles_degrees": [113.9, 115.0, 120.6], "iao_charge": -0.84, "iao_charge_in_the_clean_stack": -1.08}, {"atom": "Si11", "bonds_angstrom": {"O248": 1.619, "O239": 1.626, "C2": 1.883, "C12": 1.925}, "bond_angles_degrees": [99.0, 99.3, 103.6, 109.0, 119.1, 128.5], "iao_charge": 1.49, "iao_charge_in_the_clean_stack": 1.31}], "new_bonds_angstrom": {"Si11–O248": 1.62, "Si186–O248": 1.74}, "broken_bonds_angstrom": {"Si11–C30": 3.16}, "largest_move_of_a_host_atom_angstrom": {"within 5 Å": 1.03, "beyond": 0.56}, "hirshfeld_spins": {"C30": 0.57}, "hyperfine_couplings_MHz": [{"atom": "C30", "isotope": "C-13", "isotropic": 99.9, "principal_values": [34.0, 34.2, 231.4]}, {"atom": "O239", "isotope": "O-17", "isotropic": -36.2, "principal_values": [-53.6, -27.6, -27.4]}, {"atom": "C62", "isotope": "C-13", "isotropic": 26.3, "principal_values": [21.4, 21.7, 35.9]}, {"atom": "Si43", "isotope": "Si-29", "isotropic": 33.0, "principal_values": [31.0, 32.7, 35.4]}], "localised_orbitals": [{"eV": 2.99, "spin": "down", "filling": 0.0, "share_on_the_near_atoms": 0.71, "largest_shares": {"C30": 0.5}}], "included_correction_for_periodic_images_eV": 0.16, "near_atoms_angstrom": {"O239": [-0.38, -0.59, 1.14], "Si11": [1.15, -0.07, 0.97], "O248": [1.56, -0.57, -0.52], "Si180": [-1.91, -0.37, 0.66], "C12": [0.93, 1.72, 1.62], "O226": [-2.17, 1.25, 0.51], "O200": [-2.15, -1.52, -0.44], "O193": [0.11, -2.46, -1.04], "O234": [0.56, 2.39, -1.17], "O232": [-1.44, 0.97, -2.35], "Si186": [1.77, -2.26, -0.82], "Si166": [-1.15, -2.86, -0.22], "Si175": [0.73, 3.04, 0.29], "C2": [2.52, -0.92, 1.96], "Si188": [-0.63, 2.36, -2.27], "H163": [3.26, -0.67, 1.19], "C10": [-2.9, -0.95, 2.06], "C30": [-0.28, -1.05, 3.62], "Si23": [-1.96, -0.33, 3.49], "Si29": [-0.17, -2.85, 3.25], "Si43": [0.75, -0.31, 4.94]}}, "change of HSE06's formation energy in a cell of twice the area, eV": 0.12, "higher_forms_without_the_electronic_search": {"r²SCAN": [{"eV_higher": 0.52, "net_spin_moment_mu_B": 1, "new_bonds_angstrom": {"Si186–O248": 1.67}}]}}, {"charge": "−2", "formation_energy_eV": {"HSE06": 4.56, "HISS": 5.04, "r²SCAN": 3.42}, "in_HSE06": {"net_spin_moment_mu_B": 0, "atoms": [{"atom": "O248", "bonds_angstrom": {"Si11": 1.641, "Si186": 1.719}, "bond_angles_degrees": [118.1], "iao_charge": -0.92}, {"atom": "Si11", "bonds_angstrom": {"O239": 1.612, "O248": 1.641, "C2": 1.886, "C12": 1.932}, "bond_angles_degrees": [96.2, 99.0, 100.7, 109.0, 127.0, 127.8], "iao_charge": 1.49, "iao_charge_in_the_clean_stack": 1.31}, {"atom": "C30", "bonds_angstrom": {"Si43": 1.768, "Si23": 1.792, "Si29": 1.797}, "bond_angles_degrees": [111.3, 111.6, 117.2], "iao_charge": -1.21, "iao_charge_in_the_clean_stack": -1.08}], "new_bonds_angstrom": {"Si11–O248": 1.64, "Si186–O248": 1.72}, "broken_bonds_angstrom": {"Si11–C30": 2.99}, "largest_move_of_a_host_atom_angstrom": {"within 5 Å": 1.0, "beyond": 0.55}, "included_correction_for_periodic_images_eV": 0.39, "near_atoms_angstrom": {"O239": [-0.41, -0.57, 0.9], "Si11": [1.13, -0.11, 0.99], "O248": [1.62, -0.58, -0.51], "Si180": [-1.96, -0.37, 0.6], "C12": [0.92, 1.71, 1.62], "O226": [-2.24, 1.25, 0.48], "O193": [0.11, -2.44, -1.05], "O234": [0.56, 2.38, -1.17], "O200": [-2.22, -1.56, -0.48], "O232": [-1.44, 0.95, -2.35], "Si186": [1.77, -2.26, -0.82], "Si166": [-1.16, -2.85, -0.22], "Si175": [0.72, 3.02, 0.31], "Si188": [-0.63, 2.35, -2.26], "C2": [2.53, -0.93, 1.94], "H163": [3.29, -0.7, 1.17], "C30": [-0.2, -0.99, 3.51], "C10": [-2.89, -0.95, 2.05], "Si23": [-1.88, -0.35, 3.48], "Si29": [-0.17, -2.77, 3.26], "Si43": [0.7, -0.35, 4.89]}}, "change of HSE06's formation energy in a cell of twice the area, eV": 0.22, "higher_forms_without_the_electronic_search": {"r²SCAN": [{"eV_higher": 0.57, "net_spin_moment_mu_B": 0, "new_bonds_angstrom": {"Si11–O248": 1.62, "Si186–O248": 1.74}, "broken_bonds_angstrom": {"Si11–C30": 3.26}}]}}], "to_add_to_HSE06's_formation_energies_eV": {"with O from amorphous SiO₂ that is in equilibrium with the element Si": 4.29}, "charges_tried_and_not_held": {"HSE06": {"+1": "a hole lay in the stack's own filled states, wholly or in part"}, "r²SCAN": {"+1": "a hole lay in the stack's own filled states, wholly or in part"}}, "agreement_of_the_functionals": {"formation_energies_of_one_sign": "3 of 3"}, "run_times": ["r²SCAN relaxation in our DFT code, 28 runs (247 to 248 atoms): 31 to 420 s each on 16 vCPUs (AMD EPYC, AMD EPYC 9755, Intel Xeon, Intel Xeon 6975P-C, Intel Xeon Platinum 8375C).", "search of the defect's forms with the learned potential PET-MAD, 2 runs (248 atoms): 457 to 661 s each on 16 vCPUs (AMD EPYC).", "r²SCAN single point with a search for lower states in our DFT code, 5 runs (247 to 248 atoms): 78 to 172 s each on 16 vCPUs (AMD EPYC, Intel Xeon).", "r²SCAN rough single points on the proposed forms in our DFT code, 8 runs (248 atoms): 30 to 151 s each on 16 vCPUs (AMD EPYC, AMD EPYC 9755, Intel Xeon, Intel Xeon 6975P-C).", "relaxations with a learned potential, and not DFT, 5 runs (248 atoms): 8 to 17 s each on one shared H100.", "HSE06 relaxation in our DFT code, 5 runs (247 to 248 atoms): 183 to 629 s each on 16 vCPUs (AMD EPYC, Intel Xeon).", "HSE06 single point with a search for lower states in our DFT code (247 atoms): 29 s on one H200.", "HSE06 relaxation in our DFT code, 4 runs (248 to 495 atoms): 33 to 53 s each on one H100.", "HSE06 single point with a search for lower states in our DFT code, 5 runs (248 atoms): 27 to 35 s each on one H100.", "HISS single point with a search for lower states in our DFT code, 3 runs (248 atoms): 41 to 64 s each on one H100.", "HISS single point with a search for lower states in our DFT code (247 atoms): 47 s on one H200.", "TASK single point with a search for lower states in our DFT code, 3 runs (248 atoms): 10 to 12 s each on one H100.", "TASK single point with a search for lower states in our DFT code (247 atoms): 69 s on 16 vCPUs (AMD EPYC).", "r²SCAN relaxation in our DFT code (247 atoms): 14 s on one H100.", "HSE06 relaxation in our DFT code (494 atoms): 749 s on 32 vCPUs (AMD EPYC)."]}